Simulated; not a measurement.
{"formula": "Cu3PSe4", "space_group": "Pmn2_1", "property": "Raman spectrum", "method": {"name": "harmonic modes at Γ, from force constants, Born charges and Raman tensors by perturbation theory in r²SCAN, with Placzek's formula for a powder's areas at 532 nm and 300 K, off resonance", "program": "The DFT code, with our own scripts for the modes, their symmetries and their areas", "known_error": "In our tests on 40 insulators, half of 110 measured Raman lines were met within 1.4%, and nine in ten within 7%."}, "notes": ["Strongest means of largest area. Widths aren't calculated, and a narrow line may stand taller.", "Only a few kinds of bond are examined in naming a mode's motion, so it may also stretch others.", "Polar modes are given at their transverse frequencies, with only the Raman area that is scattered within about 15 cm⁻¹ of those. Their longitudinal and oblique waves scatter at other frequencies, and are left out of the lines, the total and the shares.", "The remaining notes are on the crystal's structure and ground state.", "r²SCAN puts Cu's and Ag's filled d levels too high, so such a compound's gap is typically 0.6 to 1.1 eV too narrow, and can close."], "caution": "Some of these results are doubtful; see the notes after them.", "values": {"lines_allowed_by_symmetry": 45, "strongest_line_cm-1": null, "strongest_line_percent_of_area": null, "strongest_line_efficiency_1e-9_per_cm_per_sr": null, "total_efficiency_1e-9_per_cm_per_sr": null, "lines": [{"frequency_cm-1": 49, "symmetry": "A2", "area_percent_of_strongest": null, "kinetic_energy_and_motion": "Cu 55%, Se 45%"}, {"frequency_cm-1": 56, "symmetry": "A2", "area_percent_of_strongest": null, "kinetic_energy_and_motion": "Cu 48%, Se 47%"}, {"frequency_cm-1": 57, "symmetry": "A1", "area_percent_of_strongest": null, "kinetic_energy_and_motion": "Cu 51%, Se 47%"}, {"frequency_cm-1": 59, "symmetry": "B1", "area_percent_of_strongest": null, "kinetic_energy_and_motion": "Cu 63%, Se 36%"}, {"frequency_cm-1": 66, "symmetry": "B2", "area_percent_of_strongest": null, "kinetic_energy_and_motion": "Cu 64%, Se 36%"}, {"frequency_cm-1": 67, "symmetry": "A1", "area_percent_of_strongest": null, "kinetic_energy_and_motion": "Cu 60%, Se 39%"}, {"frequency_cm-1": 67, "symmetry": "B1", "area_percent_of_strongest": null, "kinetic_energy_and_motion": "Cu 62%, Se 37%"}, {"frequency_cm-1": 70, "symmetry": "A2", "area_percent_of_strongest": null, "kinetic_energy_and_motion": "Cu 61%, Se 39%"}, {"frequency_cm-1": 84, "symmetry": "A2", "area_percent_of_strongest": null, "kinetic_energy_and_motion": "Cu 54%, Se 40%"}, {"frequency_cm-1": 89, "symmetry": "B2", "area_percent_of_strongest": null, "kinetic_energy_and_motion": "Se 51%, Cu 41%"}, {"frequency_cm-1": 93, "symmetry": "B2", "area_percent_of_strongest": null, "kinetic_energy_and_motion": "Cu 57%, Se 39%"}, {"frequency_cm-1": 99, "symmetry": "A1", "area_percent_of_strongest": null, "kinetic_energy_and_motion": "Cu 45%, Se 44%"}, {"frequency_cm-1": 100, "symmetry": "B1", "area_percent_of_strongest": null, "kinetic_energy_and_motion": "Cu 52%, Se 41%"}, {"frequency_cm-1": 108, "symmetry": "A1", "area_percent_of_strongest": null, "kinetic_energy_and_motion": "Cu 65%, Se 28%"}, {"frequency_cm-1": 126, "symmetry": "A2", "area_percent_of_strongest": null, "kinetic_energy_and_motion": "Cu 50%, Se 46%"}, {"frequency_cm-1": 135, "symmetry": "B2", "area_percent_of_strongest": null, "kinetic_energy_and_motion": "Cu 95%"}, {"frequency_cm-1": 138, "symmetry": "B2", "area_percent_of_strongest": null, "kinetic_energy_and_motion": "Se 53%, Cu 41%"}, {"frequency_cm-1": 138, "symmetry": "B1", "area_percent_of_strongest": null, "kinetic_energy_and_motion": "Cu 75%, Se 23%; stretches Cu–Se"}, {"frequency_cm-1": 151, "symmetry": "A1", "area_percent_of_strongest": null, "kinetic_energy_and_motion": "Cu 68%, Se 30%; stretches Cu–Se"}, {"frequency_cm-1": 157, "symmetry": "B2", "area_percent_of_strongest": null, "kinetic_energy_and_motion": "Se 63%, Cu 32%"}, {"frequency_cm-1": 165, "symmetry": "A1", "area_percent_of_strongest": null, "kinetic_energy_and_motion": "Cu 57%, Se 40%; stretches Cu–Se"}, {"frequency_cm-1": 169, "symmetry": "A2", "area_percent_of_strongest": null, "kinetic_energy_and_motion": "Se 78%, Cu 22%; stretches Cu–Se"}, {"frequency_cm-1": 172, "symmetry": "A1", "area_percent_of_strongest": null, "kinetic_energy_and_motion": "Se 87%; stretches Cu–Se"}, {"frequency_cm-1": 175, "symmetry": "B1", "area_percent_of_strongest": null, "kinetic_energy_and_motion": "Se 95%; stretches Cu–Se"}, {"frequency_cm-1": 180, "symmetry": "B2", "area_percent_of_strongest": null, "kinetic_energy_and_motion": "Se 73%, Cu 27%; stretches Cu–Se"}, {"frequency_cm-1": 182, "symmetry": "A1", "area_percent_of_strongest": null, "kinetic_energy_and_motion": "Se 66%, Cu 34%; stretches Cu–Se"}, {"frequency_cm-1": 185, "symmetry": "A2", "area_percent_of_strongest": null, "kinetic_energy_and_motion": "Se 55%, Cu 45%; stretches Cu–Se"}, {"frequency_cm-1": 185, "symmetry": "B1", "area_percent_of_strongest": null, "kinetic_energy_and_motion": "Se 70%, Cu 30%; stretches Cu–Se"}, {"frequency_cm-1": 186, "symmetry": "B2", "area_percent_of_strongest": null, "kinetic_energy_and_motion": "Se 65%, Cu 35%; stretches Cu–Se"}, {"frequency_cm-1": 193, "symmetry": "B1", "area_percent_of_strongest": null, "kinetic_energy_and_motion": "Se 60%, Cu 40%; stretches Cu–Se"}, {"frequency_cm-1": 197, "symmetry": "B2", "area_percent_of_strongest": null, "kinetic_energy_and_motion": "Se 82%, Cu 18%; stretches Cu–Se"}, {"frequency_cm-1": 199, "symmetry": "A1", "area_percent_of_strongest": null, "kinetic_energy_and_motion": "Se 96%"}, {"frequency_cm-1": 199, "symmetry": "A1", "area_percent_of_strongest": null, "kinetic_energy_and_motion": "Se 68%, Cu 32%; stretches Cu–Se"}, {"frequency_cm-1": 201, "symmetry": "B2", "area_percent_of_strongest": null, "kinetic_energy_and_motion": "Se 64%, Cu 36%; stretches Cu–Se"}, {"frequency_cm-1": 203, "symmetry": "A2", "area_percent_of_strongest": null, "kinetic_energy_and_motion": "Se 69%, Cu 31%; stretches Cu–Se"}, {"frequency_cm-1": 209, "symmetry": "A1", "area_percent_of_strongest": null, "kinetic_energy_and_motion": "Se 65%, Cu 35%; stretches Cu–Se"}, {"frequency_cm-1": 210, "symmetry": "B2", "area_percent_of_strongest": null, "kinetic_energy_and_motion": "Se 83%, Cu 17%; stretches Cu–Se"}, {"frequency_cm-1": 214, "symmetry": "A2", "area_percent_of_strongest": null, "kinetic_energy_and_motion": "Se 66%, Cu 34%; stretches Cu–Se"}, {"frequency_cm-1": 222, "symmetry": "B1", "area_percent_of_strongest": null, "kinetic_energy_and_motion": "Se 65%, Cu 35%; stretches Cu–Se"}, {"frequency_cm-1": 341, "symmetry": "B1", "area_percent_of_strongest": null, "kinetic_energy_and_motion": "P 84%; stretches P–Se"}, {"frequency_cm-1": 347, "symmetry": "A2", "area_percent_of_strongest": null, "kinetic_energy_and_motion": "P 83%, Se 16%; stretches P–Se"}, {"frequency_cm-1": 349, "symmetry": "A1", "area_percent_of_strongest": null, "kinetic_energy_and_motion": "P 84%, Se 16%; stretches P–Se"}, {"frequency_cm-1": 356, "symmetry": "A1", "area_percent_of_strongest": null, "kinetic_energy_and_motion": "P 83%, Se 16%; stretches P–Se"}, {"frequency_cm-1": 365, "symmetry": "B2", "area_percent_of_strongest": null, "kinetic_energy_and_motion": "P 84%; stretches P–Se"}, {"frequency_cm-1": 377, "symmetry": "B2", "area_percent_of_strongest": null, "kinetic_energy_and_motion": "P 86%; stretches P–Se"}], "optical_modes_by_where_symmetry_allows_them": {"Raman": "10A2", "Raman and infrared": "13A1 + 9B1 + 13B2"}, "mean_electronic_permittivity": 12.51}, "structure": {"cell": {"a": 7.675, "b": 6.668, "c": 6.377}, "sites": [["Cu", "2a", 0, 0.1539, 0], ["Cu", "4b", 0.2465, 0.3242, 0.4897], ["P", "2a", 0, 0.8275, 0.4989], ["Se", "2a", 0, 0.1453, 0.623], ["Se", "2a", 0, 0.8214, 0.1423], ["Se", "4b", 0.2427, 0.6639, 0.6168]], "relaxed_in": "r²SCAN", "starting_structure": "a measured one from the Crystallography Open Database"}, "ground_state": {"method": "r²SCAN", "program": "dft", "energy_above_hull_meV_per_atom": 0, "magnetic_order": "none"}, "notes_on_the_results": {"notes": ["In r²SCAN the least direct gap is only 0.34 eV, under our limit of 0.7 eV, below which a response of third order depends strongly on the gap, and may not be converged. So the lines' areas are unsettled, and nothing that rests on them counts as a value.", "Its lines under 50 cm⁻¹ aren't counted among the strongest, in the shares or in the efficiencies. They lie close to the laser's own line, and their areas go nearly as the inverse square of an unsure frequency. As calculated, and in percent of the strongest line above 50 cm⁻¹, the area is under 1 at 49 cm⁻¹.", "By the unsettled areas, the line of largest area above 50 cm⁻¹, at 199 cm⁻¹ and of symmetry A1, has an efficiency of 160315 × 10⁻⁹ per cm and steradian, and 52% of the area of all the transverse lines above 50 cm⁻¹. Together, they have 306037 × 10⁻⁹ per cm and steradian.", "In the vibration at 199 cm⁻¹, with the largest move of an atom taken as 0.1 Å, the first-order changes of length include +0.08 to +0.10 Å for P–Se (2.26 to 2.29 Å long, and changing most at 2.27) and −0.07 to +0.02 Å for Cu–Se (2.38 to 2.44 Å long, and changing most at 2.38).", "For the three strongest lines above 50 cm⁻¹ by the unsettled areas, the sites with at least 15% of the kinetic energy are: Se3 (48%), Se2 (30%) and Se1 (19%) in the A1 line at 199 cm⁻¹; Se3 (55%), Cu1 (19%) and Cu2 (16%) in the A1 line at 182 cm⁻¹; Se1 (40%), Se3 (23%) and Cu2 (20%) in the A1 line at 199 cm⁻¹. An element's sites are numbered in the structure's order.", "With a least direct gap of only 0.34 eV in r²SCAN, the Raman strengths are rough, and in our test a gap of 1.2 eV gave ZnO the wrong strongest line. They grow fast as a gap narrows, so any error in the gap shows in them, and a laser of 2.33 eV that is near the real gap, or above it, gives other strengths, by resonance.", "A separate calculation of its harmonic spectrum, by frozen waves, found no imaginary mode at its own wavevectors."]}, "run_times": {"this_property": ["r²SCAN DFPT Γ-point phonons, permittivity and Born charges with their ground state (16 atoms, 120 k-points, further k-points of its own for the field's response): 7.2 min on 16 vCPUs (AMD EPYC).", "r²SCAN DFPT Raman tensors and χ⁽²⁾ with their ground state (16 atoms, 48 k-points, 560-point k-mesh for the density and further k-points of its own for the field's response): 2.6 h on 16 vCPUs (AMD EPYC).", "Together these used 43 vCPU-hours."]}}